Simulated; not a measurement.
{"formula": "ScNb0.9Ta0.1O4", "space_group": "P2/c", "property": "random alloy", "of": {"alloy": "ScNb1-xTaxO4", "x": 0.1}, "method": {"name": "r²SCAN on a special quasirandom cell of 120 atoms, at 0 K and without the entropy of mixing; the gap is HSE06's without spin–orbit coupling, self-consistent on one k-point, plus what a dense mesh adds in the end members, and with degenerate band edges averaged", "program": "The DFT code, and icet 4.0 for the arrangement"}, "notes": ["A point with no name holds a band edge of an end member, and in the alloy may lie on a valley's slope.", "In our tests two codes' mixing energies differed by up to 1.3 meV per atom, which here would be 0.09 eV in the interaction parameter.", "The cell holds only 2 Ta atoms, so it is a rough stand-in for a random alloy, above all for the bowing.", "The distances are means over each shared site's 6 nearest atoms.", "Coordinates of k are in the reciprocal axes of the conventional cell."], "caution": "Some of these results are doubtful; see the notes after them.", "values": {"band_gap_eV": 5.16, "band_gap_with_spin_orbit_eV": 5.16, "gap_type": null, "valence_top_at": "near k = (0.07, 0, −0.35)", "conduction_bottom_at": "Γ", "least_direct_gap_eV": 5.19, "gaps_to_the_conduction_edge_at_other_points_eV": {"near k = (0.44, 0, 0.47)": 5.25, "near k = (0.33, 0, 0.37)": 5.28, "near k = (0, 0.5, 0.33)": 5.33, "near k = (0.49, 0.5, 0.25)": 5.34, "near k = (0.37, 0, 0.05)": 5.49, "near k = (0.49, 0.31, 0.03)": 5.51, "zone-boundary point k = (0.5, 0, 0)": 5.57}, "bowing_at_this_x_eV": 0.48, "end_members_gaps_in_this_structure_eV": {"ScNbO4": 5.13, "ScTaO4": 5.84}, "mixing_energy_meV_per_atom": 0.0, "interaction_parameter_eV_per_shared_site": -0.001, "formation_energy_eV_per_atom": -3.372, "density_g_per_cm3": 5.01, "volume_Å3_per_atom": 11.64, "volume_above_vegards_law_percent": 0.0, "mean_nearest_neighbour_distances_Å": {"Nb–O": 2.01, "Ta–O": 2.0}}, "structure": {"cell": {"a": 4.82, "b": 5.688, "c": 5.094, "beta": 91.12}, "sites": [["Sc", "2e", 0, 0.1818, 0.25], [{"Nb": 0.9, "Ta": 0.1}, "2f", 0.5, 0.6831, 0.25], ["O", "4g", 0.236, 0.1146, 0.593], ["O", "4g", 0.2816, 0.3937, 0.0625]], "relaxed_in": "r²SCAN", "starting_structure": "one between the relaxed ScNbO4 and ScTaO4, both begun in the structure of ScNbO4, which is a calculated one from the Materials Project"}, "ground_state": {"method": "r²SCAN", "program": "dft", "energy_above_hull_meV_per_atom": 0}, "notes_on_the_results": {"notes": ["The direct and indirect gaps are too close to tell which is the smaller.", "The structure is the supercell's average, in ScNbO4's symmetry, and the atoms lie up to 0.03 Å from its sites. A learned potential took the relaxation's first steps, and DFT finished it.", "The formation energy is relative to hcp Sc (ferromagnetic in r²SCAN, unlike the real metal; the moments lower that metal by about 40 meV per Sc atom), bcc Nb, bcc Ta and O₂ molecules."], "on_the_method": {"known_error": "In our tests on 35 oxides of early transition metals to which it gave over 4 eV, HSE06's gap was always wider than the measured one, mostly an edge of absorption, by 1.0 eV on average."}}, "run_times": {"this_property": ["r²SCAN single point, 3 runs (12 atoms): from 6 s (80 k-points) to 9 s (300 k-points) on 4 vCPUs, summing to 23 s.", "r²SCAN relaxation (12 atoms, 72 k-points, 5 steps): 10 s on 4 vCPUs (Intel Xeon 6975P-C).", "r²SCAN single point with band energies, 3 runs (12 atoms, 72 k-points): from 11 s (bands at 10 k-points) to 14 s (bands at 31 k-points) on 4 vCPUs (Intel Xeon), summing to 37 s.", "The learned potential PET-MAD, first guess at the structure, which DFT may not use (12 atoms): 13 s on 4 vCPUs (AMD EPYC).", "r²SCAN single point, 3 runs (12 atoms): from 6 s (80 k-points) to 13 s (300 k-points) on 4 vCPUs (AMD EPYC), summing to 28 s.", "r²SCAN relaxation (12 atoms, 72 k-points, 5 steps): 10 s on 4 vCPUs (AMD EPYC).", "r²SCAN relaxation (120 atoms, 2×2×2 k-mesh, 5 steps): 65 s on 16 vCPUs (AMD EPYC).", "r²SCAN single point with band energies, 2 runs: 5 s (12 atoms, 72 k-points, bands at 147 k-points) and 50 s (120 atoms, 1 k-point, bands at 10 k-points) on 16 vCPUs (AMD EPYC).", "r²SCAN single point with band energies, 4 runs (12 atoms): from 4 s (10 k-points, bands at 9 k-points) to 11 s (72 k-points, bands at 39 k-points) on 4 vCPUs (AMD EPYC), summing to 27 s.", "The learned potential PET-MAD, relaxations of the shaken end members, with the choice of their supercell (120 atoms): 79 s on 4 vCPUs (AMD EPYC).", "HSE06 single point with band energies, 4 runs (12 atoms, bands at 9 k-points): from 11 s (40 k-points) to 19 s (10 k-points) on 16 vCPUs (AMD EPYC), summing to 58 s.", "icet and the learned potential PET-MAD, search for a special quasirandom structure, and its relaxation to start DFT from (120 atoms): 39 s on 4 vCPUs (AMD EPYC).", "r²SCAN+SOC single point with band energies, 2 runs (12 atoms, 10 k-points, bands at 9 k-points): 10 s each on 4 vCPUs (AMD EPYC).", "HSE06 single point with unfolded bands (120 atoms, 1 k-point, bands at 9 k-points): 74 min on 16 vCPUs (AMD EPYC).", "Together these used 21 vCPU-hours.", "Its runs, timed or not, include those on its pure end members."]}}